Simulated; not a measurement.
{"formula": "BaCaCoO4", "space_group": "P2_1/m", "property": "phonon spectrum", "method": {"name": "harmonic phonons by finite displacements in r²SCAN+U", "program": "Our DFT code for the forces and phonopy 4.13 for the interpolation, with our own scripts for the force constants and sums", "known_error": "In our tests of r²SCAN, 11 of 136 crystals with a measured structure had an imaginary mode, and in 7 crystals whose lowest mode was at 20i to 73i cm⁻¹, VASP's lay within 9 cm⁻¹ of it."}, "notes": ["The force constants are from frozen waves at 8 distinct wavevectors, on a superlattice that is at least 11 Å across.", "Its magnetic state has less symmetry than its space group, as has any distortion that comes with it, which can split modes, and where it makes two kinds of one named point, the softer is listed.", "The LO–TO splitting is from Born charges and ε∞ found by perturbation theory in our DFT code with PBEsol+U, on the crystal as relaxed in PBEsol+U, with a U of 3.32 eV on Co, so the longitudinal modes and the highest frequency are less sure than the rest.", "The optical frequencies at Γ are without the shift of the longitudinal modes.", "The zone's boundary is listed only where a wave doubles the cell.", "The dispersion's lines are in the reciprocal axes of the conventional cell, and run from Γ up to the wave that doubles the primitive cell. A point with * is interpolated, which is least sure for the lowest branches, and can make a real mode imaginary. At ζ = 0 the longitudinal modes have their shift for that direction. The moments make some equivalent directions unlike. Each line is only one of those, and its indices don't say which.", "A negative frequency is an imaginary one.", "Wavevectors q are in the reciprocal axes of the conventional cell.", "The remaining notes are on the crystal's structure and ground state.", "In our tests on oxides, the gap in r²SCAN with a U missed measured ones by 0.5 eV on average, and was about as often too wide as too narrow.", "r²SCAN+U can choose the wrong magnetic order, or give one to a crystal that really has none."], "caution": "Some of these results are doubtful; see the notes after them.", "values": {"has_imaginary_modes": true, "most_imaginary_frequency_cm-1": -41, "most_imaginary_at": "Γ", "highest_frequency_cm-1": 775, "optical_frequencies_at_gamma_cm-1": [-41, 78, 82, 83, 92, 102, 110, 137, 139, 165, 170, 175, 178, 190, 202, 221, 233, 233, 244, 256, 260, 268, 284, 298, 313, 313, 325, 334, 361, 390, 418, 599, 604, 650, 653, 674, 675, 727, 745], "highest_longitudinal_frequency_at_gamma_cm-1": 772, "frequencies_at_zone_boundary_cm-1": {"q = (1/2, 0, 1/2)": [-27, 6, 52, 62, 71, 74, 111, 111, 114, 127, 141, 143, 145, 164, 183, 192, 198, 207, 214, 224, 232, 233, 261, 268, 276, 281, 298, 309, 324, 325, 360, 374, 390, 416, 599, 602, 663, 670, 688, 693, 726, 745], "q = (0, 0, 1/2)": [-24, 48, 51, 61, 72, 92, 95, 108, 111, 126, 139, 143, 156, 167, 186, 188, 192, 196, 221, 232, 240, 242, 259, 263, 270, 287, 294, 318, 322, 322, 340, 371, 393, 411, 600, 603, 649, 667, 680, 690, 730, 775], "q = (1/2, 0, 0)": [-24, 23, 65, 75, 82, 85, 91, 102, 109, 128, 144, 155, 155, 162, 177, 180, 199, 200, 215, 225, 229, 234, 260, 277, 277, 278, 303, 308, 324, 329, 333, 373, 393, 425, 598, 603, 655, 665, 681, 689, 736, 761], "q = (0, 1/2, 0)": [46, 46, 59, 60, 84, 84, 91, 91, 123, 123, 150, 151, 158, 158, 183, 183, 208, 208, 222, 222, 236, 237, 262, 262, 287, 287, 304, 304, 332, 332, 365, 365, 390, 390, 635, 635, 652, 652, 668, 668, 733, 733], "q = (1/2, 1/2, 1/2)": [59, 59, 78, 78, 101, 101, 118, 118, 124, 124, 141, 142, 155, 155, 179, 179, 209, 209, 213, 213, 233, 233, 256, 256, 296, 296, 308, 309, 323, 324, 358, 359, 391, 392, 634, 634, 656, 657, 677, 677, 732, 732], "q = (0, 1/2, 1/2)": [61, 61, 74, 75, 83, 84, 114, 114, 131, 131, 140, 141, 156, 157, 186, 186, 205, 205, 218, 218, 243, 243, 262, 262, 284, 284, 311, 311, 329, 329, 356, 356, 384, 384, 628, 628, 643, 643, 681, 681, 742, 743], "q = (1/2, 1/2, 0)": [61, 62, 90, 90, 93, 93, 105, 106, 135, 136, 139, 139, 160, 160, 178, 178, 200, 200, 217, 217, 232, 233, 264, 264, 289, 291, 304, 304, 328, 329, 363, 364, 383, 384, 633, 633, 660, 660, 663, 663, 742, 742]}, "dispersion_cm-1": {"(ζ, 0, 0)": {"ζ = 0": [-41, 0, 0, 0, 78, 82, 83, 102, 105, 110, 137, 139, 167, 170, 175, 178, 190, 203, 221, 233, 233, 244, 256, 268, 284, 298, 308, 313, 313, 325, 356, 361, 390, 434, 599, 604, 653, 656, 675, 689, 727, 761], "ζ = 1/4*": [-37, 16, 45, 64, 71, 83, 90, 102, 112, 124, 135, 149, 158, 162, 176, 183, 192, 201, 223, 224, 231, 235, 266, 270, 280, 287, 302, 308, 324, 329, 341, 372, 389, 430, 599, 604, 655, 659, 678, 689, 731, 762], "ζ = 1/2": [-24, 23, 65, 75, 82, 85, 91, 102, 109, 128, 144, 155, 155, 162, 177, 180, 199, 200, 215, 225, 229, 234, 260, 277, 277, 278, 303, 308, 324, 329, 333, 373, 393, 425, 598, 603, 655, 665, 681, 689, 736, 761]}, "(0, ζ, 0)": {"ζ = 0": [0, 0, 0, 30, 82, 83, 92, 102, 110, 122, 137, 139, 165, 170, 175, 178, 190, 202, 228, 233, 233, 244, 260, 264, 268, 298, 313, 313, 323, 325, 334, 361, 390, 418, 604, 639, 650, 653, 674, 675, 727, 745], "ζ = 1/4*": [14, 32, 45, 68, 84, 87, 88, 95, 123, 131, 133, 139, 161, 165, 179, 182, 196, 201, 224, 227, 229, 249, 259, 265, 274, 298, 307, 312, 318, 336, 348, 362, 387, 410, 614, 646, 649, 650, 670, 673, 728, 741], "ζ = 1/2": [46, 46, 59, 60, 84, 84, 91, 91, 123, 123, 150, 151, 158, 158, 183, 183, 208, 208, 222, 222, 236, 237, 262, 262, 287, 287, 304, 304, 332, 332, 365, 365, 390, 390, 635, 635, 652, 652, 668, 668, 733, 733]}, "(0, 0, ζ)": {"ζ = 0": [-41, 0, 0, 0, 78, 82, 83, 93, 102, 110, 137, 139, 170, 175, 178, 190, 202, 214, 221, 233, 243, 244, 256, 261, 268, 284, 298, 313, 325, 326, 342, 361, 390, 425, 599, 604, 653, 663, 675, 687, 727, 769], "ζ = 1/4*": [-34, 25, 36, 69, 69, 86, 89, 92, 109, 114, 133, 140, 168, 175, 183, 188, 199, 203, 221, 232, 241, 243, 257, 262, 269, 285, 296, 315, 323, 324, 341, 366, 391, 419, 599, 604, 650, 665, 678, 688, 728, 772], "ζ = 1/2": [-24, 48, 51, 61, 72, 92, 95, 108, 111, 126, 139, 143, 156, 167, 186, 188, 192, 196, 221, 232, 240, 242, 259, 263, 270, 287, 294, 318, 322, 322, 340, 371, 393, 411, 600, 603, 649, 667, 680, 690, 730, 775]}}, "density_of_states": {"bin_width_cm-1": 40, "percent_of_modes": [1, 8, 11, 11, 8, 11, 7, 9, 7, 5, 2, 0, 0, 0, 0, 4, 8, 2, 4, 0], "percent_imaginary": 0.4}, "mean_frequency_cm-1": null, "zero_point_energy_meV_per_atom": null, "vibrational_entropy_J_per_K_mol_atoms": null, "isochoric_heat_capacity_J_per_K_mol_atoms": null}, "structure": {"cell": {"a": 5.673, "b": 5.771, "c": 7.158, "beta": 108.22}, "sites": [["Ba", "2e", 0.2196, 0.25, 0.4317], ["Ca", "2e", 0.3014, 0.25, 0.9589], ["Co", "2e", 0.7483, 0.25, 0.8246], ["O", "2e", 0.9388, 0.25, 0.6661], ["O", "2e", 0.9458, 0.25, 0.0687], ["O", "4f", 0.4675, 0.5115, 0.219]], "relaxed_in": "r²SCAN+U (U = 2.3 eV on Co)", "starting_structure": "a calculated one from the Alexandria database"}, "ground_state": {"method": "r²SCAN+U", "program": "our DFT code", "energy_above_hull_meV_per_atom": 99, "magnetic_order": "antiferromagnetic"}, "notes_on_the_results": {"notes": ["There are imaginary modes at 4 of the 8 wavevectors that were calculated. The lowest calculated mode is 41i cm⁻¹ at Γ. It has 64% of its kinetic energy on O and 34% on Ca, and moves the atoms mostly along b. O moves furthest. So the crystal would distort at 0 K, unless zero-point motion prevents it. Heat can make such a structure stable, which harmonic phonons can't show.", "The sums over the modes don't count as values, since they need every mode to be real. With every imaginary mode, which is 0.4% of all, taken as a real one of the same size, the sums over the zone give a mean frequency of 295 cm⁻¹, a zero-point energy of 54.8 meV per atom, and at 298 K an entropy of 25.4 and a heat capacity of 20.4 J/(K·mol of atoms). The lowest gap in the spectrum runs from 435 to 598 cm⁻¹.", "The forces are those of its calculated antiferromagnetic order at 0 K."]}, "run_times": {"this_property": ["Our DFT code, r²SCAN+U single point, 190 runs (spin-polarised): from 28 s (28 atoms, 64 k-points) to 3.5 min (56 atoms, 32 k-points) on 16 vCPUs, summing to 4.4 h.", "Our DFT code, PBEsol+U single point, 2 runs (28 atoms, spin-polarised): 11 s (24 k-points) and 21 s (96 k-points) on 16 vCPUs (AMD EPYC).", "Our DFT code, PBEsol+U relaxation (28 atoms, 24 k-points, spin-polarised, 8 steps): 21 s on 16 vCPUs (AMD EPYC).", "Our DFT code, PBEsol+U single point with band energies, 2 runs (28 atoms, 96 k-points, spin-polarised): 37 s (bands at 104 k-points) and 47 s (bands at 46 k-points) on 16 vCPUs (AMD EPYC).", "Our DFT code, PBEsol+U DFPT permittivity and Born charges with their ground state (28 atoms, 60 k-points, further k-points of its own for the field's response, spin-polarised): 94 s on 16 vCPUs (AMD EPYC).", "phonopy, phonon spectrum and thermal properties from given force constants (14 atoms): 18 s on 4 vCPUs (Intel Xeon).", "phonopy, phonon density of states from given force constants (14 atoms): 7 s on 4 vCPUs (Intel Xeon).", "phonopy, phonon dispersion from given force constants (14 atoms): 2 s on 4 vCPUs (Intel Xeon).", "Together these used 71 vCPU-hours."]}}